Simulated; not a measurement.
{"formula": "KAuI2Br", "space_group": "I4/mmm", "property": "orbital make-up of the electronic states", "method": {"name": "r²SCAN+rVV10, with Löwdin's projections of the states", "program": "our DFT code", "known_error": "In our tests on 61 crystals, our DFT code and VASP agreed within 0.05 eV on a centre and 1 point on a share nine times in ten, but another choice of orbitals often changes a share by 10 to 60% of itself, and typically moves a centre by 0.1 eV, or by 0.3 for an early metal's d and 0.7 for a metal's p."}, "notes": ["Our DFT code projects the states on free atoms' orbitals, made orthogonal by Löwdin's method, and our own script averages over energy, so counts and shares are approximate.", "A shell's centre is the mean energy of the middle 80% of its filled states, over all its element's atoms, and its marks are the means around their 10% and 90% points. Its count includes its share of the bonds, so a formally empty shell has one too.", "Energies are from the valence-band top, and states are counted down to −12 eV, or −17 for K 3p, I 5p and Br 4p. A shell may have gaps between its marks, so its centre is a mean and needn't be a level. Weight in a distant band can pull a mark far out, and the centre too.", "The shares of the highest filled and the lowest empty state are means over any states that are degenerate with them. Those within 0.3 eV can differ, since a flatter band nearby can outweigh that state.", "The rest of the states lies in shells that aren't named, such as most elements' outer s, or in no orbital, as between the atoms. Most metals' empty p shells aren't projected on, so their neighbours' counts and shares take in part of that weight.", "These states are calculated without spin–orbit coupling, which would split Au 5d, Br 4p and I 5p."], "caution": "The crystal's structure or ground state is in some doubt; see the notes after the results.", "structure": {"cell": {"a": 8.099, "c": 11.181}, "sites": [["K", "4d", 0, 0.5, 0.25], ["Au", "2a", 0, 0, 0], ["Au", "2b", 0, 0, 0.5], ["I", "8h", 0.2341, 0.2341, 0], ["Br", "4e", 0, 0, 0.2807]], "relaxed_in": "r²SCAN+rVV10", "starting_structure": "a calculated one from the Open Quantum Materials Database"}, "values": {"filled_shells": {"K 3p": {"electrons_per_atom": 6.0, "centre_eV": -13.91, "lower_mark_eV": -13.9, "upper_mark_eV": -13.9}, "Au 5d": {"electrons_per_atom": 9.5, "centre_eV": -3.82, "lower_mark_eV": -5.3, "upper_mark_eV": -1.7}, "I 5p": {"electrons_per_atom": 5.4, "centre_eV": -2.12, "lower_mark_eV": -4.8, "upper_mark_eV": -0.9}, "Br 4p": {"electrons_per_atom": 5.5, "centre_eV": -2.39, "lower_mark_eV": -4.9, "upper_mark_eV": -1.0}}, "shares_within_0.3_eV_of_the_valence_band_top_percent": {"I 5p": 41, "Au 5d": 24, "Br 4p": 17, "the rest": 18}, "shares_within_0.3_eV_of_the_conduction_band_bottom_percent": {"I 5p": 63, "Au 5d": 24, "Br 4p": 7, "the rest": 6}, "shares_of_the_highest_filled_state_percent": {"I 5p": 35, "Au 5d": 26, "Br 4p": 19, "the rest": 20}, "shares_of_the_lowest_empty_state_percent": {"I 5p": 69, "Au 5d": 22, "Br 4p": 4, "the rest": 5}}, "ground_state": {"method": "r²SCAN+rVV10", "program": "our DFT code", "energy_above_hull_meV_per_atom": 54, "magnetic_order": "none"}, "notes_on_the_results": {"notes": ["The highest energy at which K 3p holds most of the states is −13.89 eV, and the next band begins 0.85 eV above that.", "The remaining notes are on the crystal's structure and ground state.", "In r²SCAN+rVV10, a gap as narrow as this crystal's is often half the real one, or less."]}, "run_times": {"this_property": ["Our DFT code, r²SCAN+rVV10 single point with density of states (10 atoms, 5×5×5 k-mesh, 10×10×10 k-mesh for the density of states): 29 s on 16 vCPUs (Intel Xeon)."]}}